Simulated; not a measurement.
{"formula": "C10H16F6N10O2Si", "space_group": "P-1", "property": "orbital make-up of the electronic states", "method": {"name": "r²SCAN+rVV10, with Löwdin's projections of the states", "program": "our DFT code", "known_error": "In our tests on 61 crystals, our DFT code and VASP agreed within 0.05 eV on a centre and 1 point on a share nine times in ten, but another choice of orbitals often changes a share by 10 to 60% of itself, and typically moves a centre by 0.1 eV, or by 0.3 for an early metal's d and 0.7 for a metal's p."}, "notes": ["Our DFT code projects the states on free atoms' orbitals, made orthogonal by Löwdin's method, and our own script averages over energy, so counts and shares are approximate.", "A shell's centre is the mean energy of the middle 80% of its filled states, over all its element's atoms, and its marks are the means around their 10% and 90% points. Its count includes its share of the bonds, so a formally empty shell has one too.", "Energies are from the valence-band top, and states are counted down to −12 eV. A shell may have gaps between its marks, so its centre is a mean and needn't be a level. Weight in a distant band can pull a mark far out, and the centre too.", "The shares of the highest filled and the lowest empty state are means over any states that are degenerate with them. Those within 0.3 eV can differ, since a flatter band nearby can outweigh that state.", "The rest of the states lies in shells that aren't named, such as most elements' outer s, or in no orbital, as between the atoms.", "The remaining notes are on the crystal's structure and ground state.", "In a crystal of molecules, the gap in r²SCAN+rVV10 was typically 35 to 45% narrower than by G₀W₀ in our tests."], "caution": "Some of these results are doubtful; see the notes after them.", "structure": {"cell": {"a": 5.604, "b": 7.587, "c": 9.96, "alpha": 81.25, "beta": 85.33, "gamma": 73.05}, "sites": [["Si", "1a", 0, 0, 0], ["C", "2i", 0.1831, 0.6906, 0.7436], ["C", "2i", 0.3221, 0.7978, 0.5425], ["C", "2i", 0.3911, 0.45, 0.3223], ["C", "2i", 0.4404, 0.1647, 0.6382], ["C", "2i", 0.4393, 0.3253, 0.4433], ["O", "2i", 0.3669, 0.342, 0.9969], ["N", "2i", 0.128, 0.8099, 0.6334], ["N", "2i", 0.178, 0.5754, 0.2927], ["N", "2i", 0.2925, 0.3004, 0.5578], ["N", "2i", 0.3264, 0.8996, 0.4183], ["N", "2i", 0.4083, 0.5666, 0.7675], ["H", "2i", 0.0293, 0.5958, 0.3619], ["H", "2i", 0.0426, 0.6883, 0.8243], ["H", "2i", 0.1552, 0.6568, 0.2006], ["H", "2i", 0.176, 1.0038, 0.3772], ["H", "2i", 0.2292, 0.2935, 0.9832], ["H", "2i", 0.3881, 0.1068, 0.7386], ["H", "2i", 0.4206, 0.4754, 0.8599], ["H", "2i", 0.5018, 0.2321, 0.0276], ["F", "2i", 0.0378, 0.7654, 0.0401], ["F", "2i", 0.1708, 0.9931, 0.1323], ["F", "2i", 0.2639, 0.9548, 0.8995]], "relaxed_in": "r²SCAN+rVV10", "starting_structure": "a measured one from the Crystallography Open Database"}, "values": {"filled_shells": {"Si 3p": {"electrons_per_atom": 0.6, "centre_eV": -5.87, "lower_mark_eV": -6.5, "upper_mark_eV": -4.8}, "C 2p": {"electrons_per_atom": 2.3, "centre_eV": -5.83, "lower_mark_eV": -10.2, "upper_mark_eV": -1.1}, "O 2p": {"electrons_per_atom": 5.0, "centre_eV": -3.74, "lower_mark_eV": -7.5, "upper_mark_eV": -1.5}, "N 2p": {"electrons_per_atom": 3.7, "centre_eV": -5.09, "lower_mark_eV": -9.9, "upper_mark_eV": -1.3}, "H 1s": {"electrons_per_atom": 0.5, "centre_eV": -7.24, "lower_mark_eV": -10.1, "upper_mark_eV": -4.7}, "F 2p": {"electrons_per_atom": 5.7, "centre_eV": -3.79, "lower_mark_eV": -6.4, "upper_mark_eV": -2.2}}, "shares_within_0.3_eV_of_the_valence_band_top_percent": {"C 2p": 53, "N 2p": 45, "F 2p": 1, "the rest": 1}, "shares_within_0.3_eV_of_the_conduction_band_bottom_percent": {"C 2p": 61, "N 2p": 34, "the rest": 5}, "shares_of_the_highest_filled_state_percent": {"N 2p": 53, "C 2p": 46, "F 2p": 1, "the rest": 1}, "shares_of_the_lowest_empty_state_percent": {"C 2p": 59, "N 2p": 35, "the rest": 5}}, "ground_state": {"method": "r²SCAN+rVV10", "program": "our DFT code", "energy_above_hull_meV_per_atom": 103, "magnetic_order": "none"}, "notes_on_the_results": {"notes": ["What a shell has below the lowest energy that is counted, as in the 2s bands of N, O and F, is left out, so its count can be short. That limit may run through a band here, so the marks and centres of C 2p and H 1s may depend on it.", "The remaining notes are on the crystal's structure and ground state.", "Its volume ends 6% smaller than in the measured structure from which it began. The calculation leaves out thermal and zero-point expansion."]}, "run_times": {"this_property": ["Our DFT code, r²SCAN+rVV10 single point with density of states (45 atoms, 60 k-points, 528-point k-mesh for the density of states): 85 s on 16 vCPUs (AMD EPYC)."]}}